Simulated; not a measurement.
{"formula": "Ta6PdAu", "space_group": "Pm-3", "property": "relaxed structure and formation energy", "method": {"name": "r²SCAN", "program": "our DFT code", "known_error": "On alloys and other crystals with few anions or none in our tests, it missed measured formation enthalpies by 0.05 eV per atom and volumes by 1.5% on average. Its competing phases and elements may have used any of our builds. Put on one zero, their energies agreed within 0.13 meV per atom in nine of ten, but about one magnetic run in fifty ended in another state."}, "notes": ["A learned potential took the relaxation's first steps, and DFT finished it. No distortion of lower symmetry was looked for, except any that an order of spins or orbitals brings, so the crystal may be unstable against one.", "The values with spin–orbit coupling rest on a further run, with no atom moved. All the others leave it out. In our tests on six compounds, our DFT code and VASP differed by 0.01 eV per atom on average in the coupling's effect on the formation energy.", "The hull is built from a list of measured and predicted phases of these elements, in the same method. Most of those were relaxed by a learned potential and then loosely by DFT, which in a few left the potential's cell as it was.", "In our tests the cohesive energies of 22 transition metals missed by 0.4 eV per atom on average, and a compound carries its elements' errors in proportion.", "The states at the Fermi level are averaged over about 0.1 eV.", "The formation energy is relative to bcc Ta, fcc Pd (ferromagnetic in r²SCAN, unlike the real metal; the moments lower that metal by about 10 meV per Pd atom) and fcc Au.", "Our list of phases has no other structure of this formula, so none was compared."], "values": {"formation_energy_eV_per_atom": -0.11, "energy_above_hull_meV_per_atom": 54, "cohesive_energy_eV_per_atom": 7.02, "band_gap_eV": 0.0, "states_at_fermi_level_per_eV_per_atom": 1.47, "unenhanced_sommerfeld_coefficient_mJ_per_K2_per_mol_of_atoms": 3.47, "density_g_per_cm3": 16.52, "volume_Å3_per_atom": 17.46, "magnetic_order": "none", "formation_energy_with_spin_orbit_eV_per_atom": -0.127, "band_gap_with_spin_orbit_eV": 0.0, "states_at_fermi_level_with_spin_orbit_per_eV_per_atom": 1.38, "dimensions_of_bonding": 3, "is_polar": false, "nearest_neighbours_Å": {"Ta–Ta": 2.58, "Ta–Au": 2.9, "Ta–Pd": 2.9}, "neighbours": {"Ta": "10 Ta (1 at 2.58, 1 at 2.61 and 8 at 3.18 Å), 2 Pd at 2.90 Å and 2 Au at 2.90 Å", "Pd": "12 Ta at 2.90 Å [icosahedron]", "Au": "12 Ta at 2.90 Å [icosahedron]"}, "lowest_mixture_of_other_formulas": [{"formula": "Ta8Au", "space_group": "I4/mmm", "share_of_atoms": 0.482, "formation_energy_eV_per_atom": -0.062, "structure_is_from": "Alexandria"}, {"formula": "Ta3PdAu", "space_group": "I4mm", "share_of_atoms": 0.357, "formation_energy_eV_per_atom": -0.254, "structure_is_by_analogy": true}, {"formula": "Ta2Pd", "space_group": "P4/nmm", "share_of_atoms": 0.161, "formation_energy_eV_per_atom": -0.267, "structure_is_from": "OQMD"}], "energy_above_that_mixture_meV_per_atom": 54}, "structure": {"cell": {"a": 5.188}, "sites": [["Ta", "6f", 0.2486, 0, 0.5], ["Pd", "1a", 0, 0, 0], ["Au", "1b", 0.5, 0.5, 0.5]], "relaxed_in": "r²SCAN", "before_relaxation": {"source": "a guess, made by putting other elements into a structure that a learned potential had relaxed, and scaling its cell", "space_group": "Pm-3", "cell": {"a": 5.198}, "sites": [["Ta", "6f", 0.2481, 0, 0.5], ["Pd", "1a", 0, 0, 0], ["Au", "1b", 0.5, 0.5, 0.5]]}}, "notes_on_the_results": {"notes": ["No lower state came from starting with parallel or opposed spins."]}, "run_times": {"relaxation_and_ground_state": ["The learned potential PET-MAD, first guess at the structure, which DFT may not use (8 atoms): 10 s on 4 vCPUs (Intel Xeon).", "Our DFT code, r²SCAN single point, 12 runs (8 atoms): from 5 s (250 k-points, light settings) to 25 s (250 k-points, spin-polarised, light settings) on 4 vCPUs (AMD EPYC), summing to 2.4 min.", "Our DFT code, r²SCAN single point, 5 runs (16 atoms, spin-polarised, light settings): from 10 s (5×5×5 k-mesh) to 20 s (128 k-points) on 16 vCPUs (AMD EPYC), summing to 71 s.", "Our DFT code, r²SCAN relaxation (8 atoms, 250 k-points, 5 steps): 17 s on 4 vCPUs (AMD EPYC).", "Our DFT code, r²SCAN single point with band energies (8 atoms, 432 k-points, bands at 100 k-points): 15 s on 4 vCPUs (Intel Xeon).", "Our DFT code, r²SCAN single point with density of states (8 atoms, 128 k-points, 1,024-point k-mesh for the density of states): 16 s on 4 vCPUs (AMD EPYC).", "Our DFT code, r²SCAN+SOC single point with density of states (8 atoms, 128 k-points, 1,024-point k-mesh for the density of states): 12 s on 16 vCPUs (AMD EPYC).", "Together these used 35 vCPU-minutes."]}}